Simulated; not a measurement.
{"formula": "PbO", "space_group": "P4/nmm", "property": "point defect", "of": {"defect": "La on Pb's site"}, "method": {"name": "r²SCAN+rVV10 supercell at one k-point, searched from several starting structures in PBEsol, relaxed in VASP, given its energies by single points in our DFT code, corrected for its size, and set against HSE06's band edges, with VASP's changes of energy in a larger supercell of 100 atoms", "program": "VASP 6.6.1 for the supercells' structures, with our DFT code for their energies, our DFT code for the band edges and the permittivity, and pydefect 0.10.1 for the correction", "known_error": "Twenty donors' levels were 0.15 eV from measured ones on average, but the seven deeper than 0.1 eV were 0.4 off and the worst 1.4; formation energies were 0.5 eV off for Schottky and Frenkel pairs, nearly all in halides, and a like calculation of neutral oxygen vacancies was 0.8 eV off; those tests had no larger supercell. All those tests but the oxygen vacancies' had VASP's energies for the supercells, and not our DFT code's. The cells weren't relaxed again in our DFT code, which would usually change the energies only slightly."}, "notes": ["Charges from +1 to −1 were calculated, in a supercell of 48 atoms whose images lie 10.2 Å apart. There, at one mean-value k-point, away from Γ, VASP relaxed seven defect structures with PBEsol, and then, with r²SCAN+rVV10, the best at each charge that the defect held. A relaxation stops, often at its first step in the second functional, once it is predicted to gain under 4 meV more in the first or 8 meV in the second, and that gain is counted. One that runs out of steps may have up to 50 meV left. The size correction (after Kumagai and Oba) uses a static permittivity of 8.5 to 19.5 by axis.", "O₂ is taken as no richer than at 1000 K and 1 bar, and all else is at 0 K.", "Only the nearest neighbours are listed, so longer bonds may be left out.", "The remaining notes are on the crystal's structure and ground state.", "The gap in r²SCAN+rVV10 is typically 20 to 30% too narrow, by our tests."], "caution": "Some of these results are doubtful; see the notes after them.", "structure": {"origin_choice": 2, "cell": {"a": 3.979, "c": 5.012}, "sites": [["Pb", "2c", 0.25, 0.25, 0.2363], ["O", "2a", 0.75, 0.25, 0]], "relaxed_in": "r²SCAN+rVV10", "starting_structure": "a measured one from the Crystallography Open Database"}, "values": {"host_band_gap_eV": 1.89, "stable_charges": [1, 0], "further_charges_may_be_stable": true, "transition_levels": [{"charges": "+1/0", "above_valence_band_eV": 1.87, "below_conduction_band_eV": 0.02, "kind": "shallow donor"}], "formation_energy_with_fermi_level_at_valence_band_top_eV": {"+1": 0.24, "0": 2.11}, "formation_energy_with_fermi_level_in_mid_gap_eV": 1.19, "growth_for_these_energies": {"favours_the_defect": "most", "chemical_potentials_from_elements_at_0_K_eV": {"La": -5.65, "Pb": 0.0}, "in_equilibrium_with": ["elemental Pb", "solid Pb₄La₂O₇"]}}, "ground_state": {"method": "r²SCAN+rVV10", "program": "our DFT code", "energy_above_hull_meV_per_atom": 0, "magnetic_order": "none"}, "notes_on_the_results": {"notes": ["Aligned by the mean electrostatic potential, HSE06's valence-band top lies 0.26 eV below r²SCAN+rVV10's, and its conduction-band bottom 0.13 eV above r²SCAN+rVV10's, whose gap is 1.50 eV with the supercell's settings. These values leave out spin–orbit coupling, which narrows the ground state's gap by 0.05 eV. Unless it is said below, a deep level stays put while those edges move, so its depth changes by that edge's shift.", "The formation energies and levels are from single points in our DFT code with r²SCAN+rVV10, at the same k-point, on the structures that VASP relaxed: the perfect cell's and the defect's at charges of +1 and 0. The elements' energies are our DFT code's too, as the chemical potentials are. The structures, the spins, the orbitals that decide which states count, the band masses and the changes in the larger supercell are VASP's. So are r²SCAN's own gap and band edges above.", "With r²SCAN+rVV10, VASP also relaxed the states that are stable or nearly so in a larger supercell, of 100 atoms whose images lie 12.9 Å apart, and corrected them likewise. That changed their energies by −0.01 eV at +1. The results include those changes, while the structures and any other state's energy are the first cell's. Counting from the valence-band top, the first cell alone gave (+1/0) shallow, about 0.021 eV from the conduction-band bottom by a hydrogen-like model.", "The level (+1/0) is shallow: no deeper state of its electron was found by a search that began in PBEsol, and a hydrogen-like model with a calculated band mass of 0.34 free-electron masses binds it by roughly 0.021 eV.", "At a charge of +1, it has 4 O at 2.30 Å, where Pb had 4 O at 2.32 Å.", "Where La has a partly filled d or f shell, its levels are less sure, since r²SCAN misplaces such a shell. At a charge of −1 the extra electrons spread widely from each of the search's usual starting structures that settled in PBEsol, whose conduction band lies too low. So two distorted starting structures were relaxed again at a k-point where that band lies 0.38 eV higher. None gave a settled structure with those electrons localised in the gap. A DX centre isn't ruled out."]}, "run_times": {"this_property": ["Our DFT code, r²SCAN single point, 2 runs (4 atoms): 4 s (108 k-points) and 4 s (490 k-points) on 4 vCPUs (Intel Xeon).", "Our DFT code, r²SCAN single point with band energies, 3 runs (4 atoms): from 3 s (108 k-points, bands at 89 k-points) to 5 s (216 k-points, bands at 4 k-points) on 4 vCPUs, summing to 12 s.", "Our DFT code, HSE06 single point with band energies (4 atoms, 108 k-points, bands at 1 k-point): 11 s on 16 vCPUs (AMD EPYC).", "Our DFT code, r²SCAN DFPT Γ-point phonons, permittivity and Born charges with their ground state (4 atoms, 192 k-points, further k-points of its own for the field's response): 22 s on 4 vCPUs (AMD EPYC).", "pydefect, finite-size charge corrections, 7 runs: 2 to 3 s each on 4 vCPUs, summing to 20 s.", "Our DFT code, r²SCAN+rVV10 single point, 3 runs (48 atoms, 1 k-point): from 20 s (charged cell) to 36 s (spin-polarised) on 4 vCPUs (Intel Xeon), summing to 77 s.", "Our DFT code, r²SCAN+rVV10 single point with band energies (4 atoms, 216 k-points, bands at 4 k-points): 5 s on 4 vCPUs (Intel Xeon).", "Its runs, timed or not, include those on the perfect crystal, and any on an element, but not those behind its hull of competing phases."]}}